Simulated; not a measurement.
{"formula": "Th2S5", "space_group": "Pbcn", "property": "point defect", "of": {"defect": "P on S's site", "site": ["S", "8d", 0.0978, 0.3986, 0.1506]}, "method": {"name": "HSE06 supercell at one k-point, with the atoms held where r²SCAN left them after a search in PBEsol, and corrected for its size", "program": "VASP 6.6.1, with our DFT code for the band gap and the permittivities, and pydefect 0.10.1 for the correction"}, "notes": ["Only the nearest neighbours are listed, so longer bonds may be left out.", "The remaining notes are on the crystal's structure and ground state.", "The gap in r²SCAN is typically 20 to 30% too narrow, by our tests."], "caution": "Some of these results are doubtful; see the notes after them.", "values": {"host_band_gap_eV": 2.74, "stable_charges": null, "transition_levels": [{"charges": "+3/0", "above_valence_band_eV": null, "below_conduction_band_eV": null}, {"charges": "0/-1", "above_valence_band_eV": 0.55, "below_conduction_band_eV": 2.18}]}, "structure": {"cell": {"a": 7.646, "b": 10.226, "c": 7.686}, "sites": [["Th", "8d", 0.2325, 0.1461, 0.0203], ["S", "4c", 0, 0.7517, 0.25], ["S", "8d", 0.0978, 0.3986, 0.1506], ["S", "8d", 0.1381, 0.1082, 0.389]], "relaxed_in": "r²SCAN", "starting_structure": "a calculated one from the Materials Project"}, "ground_state": {"method": "r²SCAN", "program": "our DFT code", "energy_above_hull_meV_per_atom": 0, "magnetic_order": "none"}, "notes_on_the_results": {"notes": ["Charges from +3 to −1 were calculated, in a supercell of 56 atoms whose images lie 10.8 Å apart. There, at one mean-value k-point, away from Γ, VASP relaxed 18 defect structures with PBEsol, and then, with r²SCAN, the best at each charge that the defect held. A relaxation stops, often at its first step in the second functional, once it is predicted to gain under 4 meV more in the first or 8 meV in the second, and that gain is counted. One that runs out of steps may have up to 50 meV left. The size correction (after Kumagai and Oba) uses a static permittivity of 18 to 33 by axis. Of three sites it is on the one that is lowest at a charge of −1, by 0.21 and 1.28 eV in PBEsol. Its other charges were started only there, and on another site its levels may differ.", "VASP then ran HSE06 on six of the defect's structures and on the perfect cell, with the atoms held. Those are the states that were stable in r²SCAN or might become so, and the hybrid hasn't tested any other charge. The valence-band top is the perfect cell's highest level, moved by r²SCAN's step from its k-point to the true top, and the gap of 2.7 eV is HSE06's by our DFT code. These values leave out spin–orbit coupling, which widens the ground state's gap by 0.02 eV.", "The study in r²SCAN has these doubts. The closed shell at a charge of +1 came out unstable beside a stable open one, from whose structure it wasn't started. So a lower form or spin of it may have been missed, and its energy and levels aren't settled. The hybrid ran only on its structures, so a level beside a charge of +1 isn't settled here either.", "As the Fermi level rises through the gap, the defect's charge seems to go from +3 to 0, then −1. (+3/0) isn't settled, and came out 0.55 eV above the valence-band top and 2.19 eV below the conduction-band bottom. It takes more than one electron at once (negative U), and there the charge +2 lies 0.15 eV higher and +1 lies 0.26 eV higher. (0/−1) lies 0.55 eV above the valence-band top and 2.18 eV below the conduction-band bottom.", "Counting from the valence-band top, the study from r²SCAN's energies, in the same gap, has (+3/0) at 0.48 eV; (0/−1) at 0.52 eV. Not all of that study's levels are settled.", "At a charge of −1, it has 1 S at 2.16 Å, where S had 1 S at 2.14 Å. At a charge of 0, with one unpaired electron and 42% of the atoms' spin on one P, it has 1 S at 2.13 Å, where S had 1 S at 2.14 Å. At a charge of +3, it has 2 S at 2.13 Å, where S had 1 S at 2.14 Å, and lies 0.6 Å off the site, and one S atom has moved 0.7 Å towards the defect's site.", "Much of the conduction-band bottom lies on Th, whose 5f levels r²SCAN misplaces, so the defect's levels are less sure than usual.", "HSE06 often makes so wide a gap too narrow, by a few tenths of an eV or, in the widest, by over 2 eV, so levels may lie further from one edge or both than is given, and one just inside the true gap may be missed."], "on_the_method": {"known_error": "Only two deep acceptors' levels were checked, which were 0.06 and 0.13 eV deeper than measured."}}, "run_times": {"this_property": ["Our DFT code, r²SCAN single point (28 atoms, 3×3×3 k-mesh): 25 s on 4 vCPUs (Intel Xeon).", "Our DFT code, HSE06 single point with band energies (28 atoms, 3×3×3 k-mesh, bands at 5 k-points): 3.5 min on 32 vCPUs (AMD EPYC).", "Our DFT code, r²SCAN single point with band energies (28 atoms, 32 k-points, bands at 4 k-points): 40 s on 4 vCPUs (Intel Xeon).", "Our DFT code, r²SCAN DFPT Γ-point phonons, permittivity and Born charges with their ground state (28 atoms, 36 k-points, 100-point k-mesh for the density and further k-points of its own for the field's response): 7.6 min on 16 vCPUs (Intel Xeon).", "pydefect, finite-size charge corrections, 39 runs: 1 to 4 s each on 4 vCPUs, summing to 89 s.", "Its runs, timed or not, include those on the perfect crystal, and the semilocal search for the defect's structures."]}}